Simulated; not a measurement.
{"formula": "MgCdTe2", "space_group": "Cm", "property": "point defect", "of": {"defect": "F on Te's site", "site": ["Te", "2a", 0.065, 0, 0.6922]}, "method": {"name": "HSE06 supercell at one k-point, with the atoms held where r²SCAN+rVV10 left them after a search in PBEsol, and corrected for its size", "program": "VASP 6.6.1, with our DFT code for the band gap and the permittivities, and pydefect 0.10.1 for the correction", "known_error": "Twenty donors' levels were 0.13 eV from measured ones on average, but the eight deeper than 0.1 eV were 0.3 off and the worst 1.2."}, "notes": ["Charges from +1 to −3 were calculated, in a supercell of 48 atoms whose images lie 12.1 Å apart. There, at one mean-value k-point, away from Γ, VASP relaxed 22 defect structures with PBEsol, and then, with r²SCAN+rVV10, the best at each charge that the defect held. A relaxation stops, often at its first step in the second functional, once it is predicted to gain under 4 meV more in the first or 8 meV in the second, and that gain is counted. One that runs out of steps may have up to 50 meV left. The size correction (after Kumagai and Oba) uses a static permittivity of 8.6 to 8.7 by axis. Of three sites it is on the one that is lowest at a charge of +1, by 0.43 and 0.79 eV in PBEsol. Its other charges were started only there, and on another site its levels may differ. Of the four sites that Te has, only three were calculated.", "Only the nearest neighbours are listed, so longer bonds may be left out.", "The remaining notes are on the crystal's structure and ground state.", "The gap in r²SCAN+rVV10 is typically 20 to 30% too narrow, by our tests.", "With spin–orbit coupling a gap in r²SCAN+rVV10 is usually too narrow, so it needn't be nearer the real one than the gap without."], "caution": "Some of these results are doubtful; see the notes after them.", "values": {"host_band_gap_eV": 2.39, "stable_charges": null, "transition_levels": [{"charges": "+1/-1", "above_valence_band_eV": null, "below_conduction_band_eV": null}]}, "structure": {"cell": {"a": 15.197, "b": 4.586, "c": 7.92, "beta": 100.07}, "sites": [["Mg", "2a", 0, 0, 0], ["Mg", "2a", 0.2507, 0, 0.7508], ["Cd", "2a", 0.5011, 0, 0.5003], ["Cd", "2a", 0.7504, 0, 0.2471], ["Te", "2a", 0.065, 0, 0.6922], ["Te", "2a", 0.3123, 0, 0.4398], ["Te", "2a", 0.5613, 0, 0.1826], ["Te", "2a", 0.814, 0, 0.9322]], "relaxed_in": "r²SCAN+rVV10", "starting_structure": "a calculated one from the Alexandria database"}, "ground_state": {"method": "r²SCAN+rVV10", "program": "our DFT code", "energy_above_hull_meV_per_atom": 2, "magnetic_order": "none"}, "notes_on_the_results": {"notes": ["VASP then ran HSE06 on five of the defect's structures and on the perfect cell, with the atoms held. Those are the states that were stable in r²SCAN or might become so, and the hybrid hasn't tested any other charge. The valence-band top is the perfect cell's highest level, moved by r²SCAN's step from its k-point to the true top, and the gap of 2.4 eV is HSE06's by our DFT code. These values leave out spin–orbit coupling, which narrows the ground state's gap by 0.25 eV.", "As the Fermi level rises through the gap, the defect's charge seems to go from +1 to −1. (+1/−1) isn't settled: at a charge of 0, the study in r²SCAN, with self-interaction taken out, traps its electron, and the hybrid binds it less than that study does, and by under 0.6 eV if at all, on a structure from that study. Whatever that state's energy, the charges +1 and −1 cross 1.73 eV above the valence-band top and 0.66 eV below the conduction-band bottom, so the donor level is at least that deep. The charge of −1 may not be stable at all, since the state at a charge of 0 may lie lower.", "Counting from the valence-band top, the study from r²SCAN+rVV10's energies, in the same gap, has (+1/−1) at 1.55 eV.", "At a charge of +1, it has 2 Mg at 1.91 Å, where Te had 2 Mg at 2.78 Å and 2 Cd at 2.83 Å (of which 2 Cd are now 4.22 to 4.29 Å away), and lies 1.1 Å off the site, and 2 Cd atoms have moved 0.7 Å away from the defect's site. At a charge of −1, it has 2 Mg at 1.90 Å, where Te had 2 Mg at 2.78 Å and 2 Cd at 2.83 Å (of which 2 Cd are now 3.34 to 3.46 Å away), and lies 1.4 Å off the site, and one Cd atom has moved 1.1 Å towards the defect's site.", "These further numbers aren't settled. A state at a charge of 0 isn't counted, since a carrier is bound less than in r²SCAN with its self-interaction taken out. If it is counted, then by HSE06's own states, at +1, 0, −1 and −2, the metastable (+1/0) lies 0.26 eV below the conduction-band bottom."]}, "run_times": {"this_property": ["Our DFT code, r²SCAN single point, 2 runs (8 atoms): 9 s (36 k-points) and 25 s (128 k-points) on 4 vCPUs.", "Our DFT code, r²SCAN single point with band energies (8 atoms, 36 k-points, bands at 100 k-points): 13 s on 16 vCPUs (AMD EPYC).", "Our DFT code, r²SCAN single point with band energies, 4 runs (8 atoms): from 8 s (36 k-points, bands at 10 k-points) to 24 s (80 k-points, bands at 4 k-points) on 4 vCPUs (AMD EPYC), summing to 51 s.", "Our DFT code, HSE06 single point with band energies (8 atoms, 36 k-points, bands at 1 k-point): 64 s on 16 vCPUs (AMD EPYC).", "Our DFT code, r²SCAN DFPT Γ-point phonons, permittivity and Born charges with their ground state (8 atoms, 72 k-points, further k-points of its own for the field's response): 1.8 min on 16 vCPUs (AMD EPYC).", "pydefect, finite-size charge corrections, 30 runs: 2 to 3 s each on 4 vCPUs (AMD EPYC), summing to 71 s.", "Its runs, timed or not, include those on the perfect crystal, and the semilocal search for the defect's structures."]}}